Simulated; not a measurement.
{"formula": "SrCaPd5Ge2", "space_group": "P4/mmm", "property": "Bader charges", "method": {"name": "r²SCAN, with Bader's analysis of the density", "program": "our DFT code", "known_error": "In our tests on over 100 crystals, our DFT code's and VASP's mean charges of an element differed by 0.01 e in the median, and by about 0.3 e at most, in perchlorates, where our DFT code's match a calculation with all the electrons."}, "notes": ["Sites are numbered by element in the order of the structure's list, and are given only where an element's atoms differ by 0.05 e or more.", "A Bader charge is not an oxidation state: in a salt it's usually smaller, and in an alloy it also counts how the atoms share the space.", "Our own script averages the atoms' charges, and gives any maximum of the density on a bond between two like atoms of a non-metal or metalloid to those atoms.", "Electrons between the atoms, as in an electride, count as an atom's unless the density has a maximum there."], "values": {"mean_charges_e": {"Sr": 1.3, "Ca": 1.47, "Pd": -0.56, "Ge": 0.02}, "charges_of_unlike_sites_e": {"Pd1": -0.52, "Pd2": -0.57}, "mean_basin_volumes_Å3": {"Sr": 15.7, "Ca": 13.7, "Pd": 20.7, "Ge": 17.9}}, "structure": {"cell": {"a": 4.309, "c": 9.089}, "sites": [["Sr", "1a", 0, 0, 0], ["Ca", "1b", 0, 0, 0.5], ["Pd", "1c", 0.5, 0.5, 0], ["Pd", "4i", 0, 0.5, 0.2341], ["Ge", "2h", 0.5, 0.5, 0.3603]], "relaxed_in": "r²SCAN", "starting_structure": "a calculated one from the Alexandria database"}, "ground_state": {"method": "r²SCAN", "program": "our DFT code", "energy_above_hull_meV_per_atom": 90, "magnetic_order": "none"}, "run_times": {"this_property": ["Our DFT code, r²SCAN single point with Bader charges (9 atoms, 512 k-points): 28 s on 4 vCPUs (Intel Xeon)."]}}